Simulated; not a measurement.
{"material": "amorphous SiO₂/largely crystalline HfO₂ with an oxide layer of 75% Ti and 25% Eu", "family": "dipole layers between amorphous silica and largely crystalline hafnia", "design": {"dopant": "Eu", "codopant": "Ti", "share": 75}, "added_cations_1e14_per_cm2": {"Eu": 1.81, "Ti": 5.44}, "method": "Learned potentials made this structure. NEP89 quenched the two films, and PET-MAD relaxed them, and then, with every mass set to 25 u, melted the middle of the stack at 5000 K, held it at 3200 K for 4.5 ps, cooled it to 1400 K in 9 ps and then to 100 K, and relaxed it. r²SCAN in VASP at 420 eV (PAW, Γ point, dipole correction) then relaxed it for up to 12 steps, towards 0.12 eV/Å. Atoms tagged 0 stayed where the potentials put them, and those tagged 2 moved as one body. A threshold shift is the vacuum step of a blank, which is the same stack with a layer of HfO₂, less this stack's. The learned potential is poor for open 4f shells, so it melted Y in place of Eu, and only the DFT relaxation tells the two apart. There Eu is trivalent, with its 4f electrons held in the core, so their levels are left out of the gap. Our DFT code has no PAW file of Eu, Gd or Yb with 4f in the core, so VASP calculated these cells. The undoped ones are our DFT code's.", "check_against_measurements": "This method missed its check: for six elements, differences between mean shifts were 0.32 V off, where 0.25 was allowed and predicting no change gives 0.44. That supports a large change's direction, and not its size. The other quantities are unchecked. No measured shift was compared for Eu. Measured with Ti alone, in other stacks: about +0.25 V for 1 nm of its oxide (Maeng et al., Applied Physics Letters 96, 082905, 2010).", "limits": "There is no silicon channel, gate metal or fixed charge, and the layer was put at the interface by hand. The potentials have no explicit long-range electrostatics. PET-MAD's energies favour large dipoles more than r²SCAN's do, so it probably exaggerates differences between layers. The slab's free faces can set its gap. The melt's height is fixed by an assumed volume for each oxide, which the added thickness mostly repeats.", "note": "This is one small glass. Its step scatters from glass to glass by 0.6 to 1.2 V, depending on the layer, so only the mean of many is a prediction. A state's shares are of its weight inside VASP's PAW spheres, and another division would give other shares.", "zero_of_the_shifts": "The blank only adds HfO₂ to HfO₂, which should shift nothing, yet its vacuum step lies 0.26 ± 0.05 V from that of the stack with no layer, for an unknown cause. So the zero of these shifts is unsure by about that much, and those from the blank were mostly more negative than the measured ones. This layer's mean shift is negative from the blank and positive from the stack with no layer, so the calculation doesn't show which way it moves a threshold.", "threshold_shift_of_all_cells_V": {"mean": -0.197, "standard_error": 0.057, "cells": 125, "mean_from_the_stack_with_no_layer": 0.061}, "r2SCAN": {"vacuum_step_hafnia_less_silica_eV": -0.128, "slab_gap_eV": 2.239, "highest_filled_state_shares": {"Si": 0.0, "O": 0.95, "Hf": 0.05, "Ti": 0.0, "Eu": 0.0}, "lowest_empty_state_shares": {"Si": 0.0, "O": 0.1, "Hf": 0.02, "Ti": 0.88, "Eu": 0.0}, "threshold_shift_V": -0.493, "largest_force_left_eV_per_angstrom": 0.131, "dopants": {"Eu": {"effective_coordination_number": 6.01, "oxygen_bond_angstrom": 2.341, "share_of_its_oxygens_on_Si": 0.23, "share_of_its_oxygens_on_Hf": 0.69}, "Ti": {"effective_coordination_number": 4.06, "oxygen_bond_angstrom": 1.872, "share_of_its_oxygens_on_Si": 0.43, "share_of_its_oxygens_on_Hf": 0.52}}, "Si_O_Si_bridges": 40, "oxygens_on_one_Si": 16, "O_O_bonds": 0}, "structure_from_the_learned_potentials": {"cell_angstrom": [10.5, 10.5, 29.0], "elements": "Si O O Si Si O O O O Si O O O Si O Si O Si O O O O Si O Si Si Si Si O O Si O O O Si Si Si Si O O O O Si O O O Si O O O O O O O O Si O O O O O O O O O Si O Si O Si O Si O O O Hf O O Hf O Hf Hf Hf O O Hf Hf O Hf O O O Hf O Hf O O O O O Hf Hf O O Hf O Hf O O O O O O Hf Hf O O Hf O O O O O Hf O Hf O O O Hf O Hf O O O Hf Hf O O Hf O O O O O Ti O Ti Ti O Eu O O O O O O O O O O O Eu O Ti Ti Ti", "tags": "01111010111010101101110001110011001101001000010100111111110111100010000121221121212121122221121111212221221111211112212212112222221221121211212111111111111111111111111", "positions_angstrom": [[6.169, 8.598, 8.389], [0.446, 6.218, 14.45], [8.789, 4.843, 11.507], [8.66, 3.274, 11.115], [4.211, 8.455, 10.731], [3.147, 6.063, 6.63], [9.847, 8.494, 10.073], [7.966, 6.501, 5.887], [5.871, 2.061, 12.538], [10.142, 10.247, 13.595], [4.971, 8.793, 12.119], [3.481, 0.656, 8.05], [8.481, 6.982, 12.911], [1.668, 5.991, 7.32], [4.563, 3.615, 11.04], [1.436, 3.488, 6.021], [3.568, 3.135, 13.548], [2.496, 0.298, 11.338], [7.749, 8.847, 8.581], [8.876, 2.383, 12.436], [5.222, 1.236, 10.068], [9.221, 0.503, 9.755], [9.06, 3.06, 6.367], [9.16, 4.525, 7.011], [2.323, 1.757, 8.238], [7.703, 6.029, 11.792], [4.398, 9.648, 13.368], [1.997, 6.302, 10.426], [2.502, 4.258, 5.008], [5.231, 5.897, 5.23], [8.637, 7.719, 9.347], [7.716, 6.926, 10.421], [0.892, 1.212, 8.759], [1.892, 6.64, 8.8], [5.772, 2.446, 10.991], [4.452, 7.174, 14.655], [6.396, 6.218, 6.374], [9.971, 9.959, 10.727], [6.425, 4.864, 7.311], [9.197, 1.808, 7.4], [6.888, 2.162, 15.134], [5.918, 7.503, 7.23], [6.14, 3.351, 6.734], [2.119, 2.193, 6.685], [5.834, 2.175, 7.804], [3.011, 3.019, 8.976], [3.899, 4.96, 5.658], [0.282, 6.498, 16.938], [10.445, 3.09, 5.426], [4.702, 3.563, 5.985], [3.29, 0.187, 12.772], [2.446, 1.924, 11.157], [0.789, 6.693, 11.445], [0.04, 8.643, 13.914], [3.348, 9.789, 10.376], [3.018, 3.329, 10.546], [6.262, 5.432, 12.198], [9.686, 3.014, 9.85], [7.493, 2.953, 5.852], [3.28, 7.159, 10.904], [5.327, 8.115, 9.657], [1.022, 10.234, 11.068], [2.237, 4.712, 10.774], [9.209, 6.753, 8.218], [0.376, 6.528, 6.4], [5.028, 0.92, 8.468], [7.169, 3.023, 10.47], [9.854, 1.72, 8.883], [5.696, 10.062, 7.968], [9.309, 6.097, 6.77], [1.32, 4.409, 7.381], [0.512, 10.276, 17.65], [7.338, 10.076, 22.174], [8.556, 4.255, 14.551], [2.084, 2.341, 23.94], [5.589, 3.712, 22.464], [7.364, 8.116, 18.525], [9.784, 0.686, 18.165], [3.84, 6.296, 23.567], [2.12, 3.682, 20.236], [2.088, 3.711, 22.467], [7.483, 9.702, 19.765], [9.088, 8.962, 22.467], [0.255, 8.719, 18.133], [5.591, 5.15, 23.991], [8.862, 2.487, 18.354], [0.293, 4.653, 19.867], [7.337, 7.55, 21.983], [0.34, 6.297, 23.567], [0.335, 7.549, 21.983], [9.088, 7.592, 23.94], [5.532, 9.451, 20.253], [3.783, 5.094, 19.877], [5.59, 10.4, 23.99], [3.666, 9.96, 19.567], [0.341, 3.013, 14.299], [8.884, 4.766, 17.343], [3.817, 1.42, 19.505], [2.085, 7.59, 23.942], [1.887, 0.468, 18.237], [2.087, 8.961, 22.468], [7.34, 6.297, 23.566], [3.833, 7.549, 21.984], [1.778, 6.183, 19.813], [0.338, 1.048, 23.565], [0.338, 10.075, 22.177], [0.503, 7.806, 19.905], [4.66, 6.635, 19.118], [9.645, 6.331, 19.468], [6.938, 3.226, 17.844], [0.334, 2.299, 21.981], [5.314, 1.059, 17.462], [4.208, 6.789, 16.184], [2.347, 2.51, 18.33], [5.49, 7.462, 17.559], [9.088, 10.4, 23.99], [3.832, 2.299, 21.981], [8.694, 6.723, 17.67], [0.34, 4.826, 22.178], [2.089, 10.399, 23.991], [2.002, 2.829, 16.328], [5.586, 2.342, 23.936], [0.956, 0.634, 13.584], [5.619, 2.389, 19.061], [2.091, 5.149, 23.992], [3.839, 1.048, 23.565], [9.085, 2.342, 23.936], [3.838, 4.825, 22.177], [5.586, 7.592, 23.939], [9.088, 3.713, 22.465], [6.21, 9.144, 16.365], [7.339, 1.048, 23.563], [3.838, 10.075, 22.177], [0.731, 9.844, 16.084], [7.37, 1.163, 19.299], [5.588, 8.963, 22.466], [2.155, 2.026, 14.473], [7.334, 2.301, 21.98], [6.854, 6.09, 16.858], [7.255, 4.143, 16.055], [9.089, 5.15, 23.99], [9.232, 9.013, 20.381], [7.339, 4.828, 22.175], [2.094, 9.027, 20.331], [9.152, 3.552, 20.176], [4.804, 10.315, 16.405], [5.985, 7.406, 14.273], [4.789, 4.655, 13.131], [0.231, 7.981, 15.878], [3.803, 6.06, 13.632], [0.18, 4.352, 16.061], [5.42, 3.925, 20.355], [5.595, 4.156, 14.649], [3.679, 8.656, 14.448], [4.047, 9.183, 17.752], [3.94, 3.762, 18.302], [9.116, 2.57, 16.318], [0.466, 3.425, 18.272], [9.301, 9.95, 12.194], [5.638, 10.398, 14.112], [3.871, 1.142, 15.277], [8.944, 0.34, 14.501], [7.424, 8.912, 14.545], [8.932, 8.003, 16.011], [9.046, 2.452, 14.329], [5.346, 2.031, 14.294], [10.353, 6.97, 13.001]]}, "structure_after_r2SCAN": {"cell_angstrom": [10.5, 10.5, 29.0], "elements": "Si O O Si Si O O O O Si O O O Si O Si O Si O O O O Si O Si Si Si Si O O Si O O O Si Si Si Si O O O O Si O O O Si O O O O O O O O Si O O O O O O O O O Si O Si O Si O Si O O O Hf O O Hf O Hf Hf Hf O O Hf Hf O Hf O O O Hf O Hf O O O O O Hf Hf O O Hf O Hf O O O O O O Hf Hf O O Hf O O O O O Hf O Hf O O O Hf O Hf O O O Hf Hf O O Hf O O O O O Ti O Ti Ti O Eu O O O O O O O O O O O Eu O Ti Ti Ti", "tags": "01111010111010101101110001110011001101001000010100111111110111100010000121221121212121122221121111212221221111211112212212112222221221121211212111111111111111111111111", "positions_angstrom": [[6.169, 8.598, 8.389], [0.554, 6.228, 14.539], [8.866, 4.848, 11.488], [8.718, 3.276, 11.125], [4.232, 8.405, 10.733], [3.147, 6.063, 6.63], [9.87, 8.518, 10.067], [7.966, 6.501, 5.887], [5.964, 2.253, 12.572], [10.257, 10.236, 13.624], [5.001, 8.675, 12.119], [3.481, 0.656, 8.05], [8.572, 6.953, 12.94], [1.668, 5.991, 7.32], [4.583, 3.634, 11.012], [1.436, 3.488, 6.021], [3.745, 3.009, 13.784], [2.57, 0.288, 11.352], [7.749, 8.847, 8.581], [8.984, 2.419, 12.466], [5.254, 1.261, 10.076], [9.24, 0.511, 9.782], [9.06, 3.06, 6.367], [9.16, 4.525, 7.011], [2.323, 1.757, 8.238], [7.777, 6.02, 11.814], [4.532, 9.616, 13.348], [2.005, 6.284, 10.426], [2.502, 4.258, 5.008], [5.231, 5.897, 5.23], [8.653, 7.732, 9.356], [7.759, 6.944, 10.458], [0.892, 1.212, 8.759], [1.892, 6.64, 8.8], [5.807, 2.495, 10.991], [4.602, 7.156, 14.734], [6.396, 6.218, 6.374], [10.024, 9.973, 10.744], [6.425, 4.864, 7.311], [9.197, 1.808, 7.4], [6.994, 2.126, 15.177], [5.918, 7.503, 7.23], [6.14, 3.351, 6.734], [2.119, 2.193, 6.685], [5.834, 2.175, 7.804], [3.016, 3.02, 8.969], [3.899, 4.96, 5.658], [0.44, 6.459, 17.074], [10.445, 3.09, 5.426], [4.702, 3.563, 5.985], [3.422, 0.157, 12.746], [2.516, 1.919, 11.175], [0.816, 6.716, 11.456], [0.037, 8.62, 13.97], [3.395, 9.757, 10.377], [3.043, 3.334, 10.542], [6.367, 5.386, 12.253], [9.724, 3.019, 9.842], [7.493, 2.953, 5.852], [3.302, 7.11, 10.893], [5.34, 8.085, 9.643], [1.079, 10.26, 11.063], [2.211, 4.69, 10.766], [9.209, 6.753, 8.218], [0.376, 6.528, 6.4], [5.028, 0.92, 8.468], [7.231, 3.014, 10.464], [9.854, 1.72, 8.883], [5.696, 10.062, 7.968], [9.309, 6.097, 6.77], [1.32, 4.409, 7.381], [0.6, 10.087, 17.855], [7.384, 9.811, 22.357], [8.71, 4.24, 14.676], [2.13, 2.076, 24.122], [5.635, 3.447, 22.647], [7.405, 8.07, 18.645], [9.892, 0.602, 18.197], [3.886, 6.031, 23.75], [2.174, 3.462, 20.424], [2.134, 3.446, 22.649], [7.525, 9.557, 20.0], [9.134, 8.697, 22.65], [0.198, 8.618, 18.441], [5.637, 4.886, 24.173], [8.949, 2.346, 18.466], [0.367, 4.465, 20.057], [7.383, 7.285, 22.166], [0.386, 6.032, 23.75], [0.381, 7.284, 22.165], [9.134, 7.327, 24.123], [5.598, 9.234, 20.485], [3.836, 4.908, 20.079], [5.636, 10.136, 24.172], [3.737, 9.807, 19.903], [0.505, 2.896, 14.404], [9.002, 4.755, 17.432], [3.955, 1.236, 19.673], [2.131, 7.326, 24.125], [1.959, 0.269, 18.498], [2.133, 8.696, 22.651], [7.386, 6.032, 23.749], [3.879, 7.284, 22.166], [1.849, 5.977, 20.012], [0.384, 0.783, 23.747], [0.384, 9.81, 22.359], [0.554, 7.624, 20.114], [4.76, 6.371, 19.214], [9.75, 6.147, 19.587], [7.052, 3.132, 17.981], [0.38, 2.034, 22.163], [5.282, 1.104, 17.507], [4.329, 6.837, 16.282], [2.428, 2.312, 18.542], [5.568, 7.347, 17.747], [9.134, 10.135, 24.173], [3.878, 2.034, 22.164], [8.8, 6.692, 17.832], [0.386, 4.561, 22.36], [2.135, 10.135, 24.174], [2.141, 2.524, 16.511], [5.632, 2.077, 24.118], [1.142, 0.508, 13.662], [5.708, 2.268, 19.171], [2.137, 4.884, 24.175], [3.885, 0.783, 23.748], [9.131, 2.077, 24.119], [3.884, 4.56, 22.36], [5.632, 7.327, 24.121], [9.134, 3.448, 22.647], [6.194, 9.15, 16.425], [7.385, 0.784, 23.746], [3.884, 9.81, 22.36], [0.928, 9.603, 16.31], [7.408, 0.982, 19.398], [5.634, 8.698, 22.649], [2.311, 1.88, 14.625], [7.38, 2.036, 22.163], [6.966, 6.04, 17.022], [7.411, 4.087, 16.212], [9.135, 4.886, 24.173], [9.242, 8.793, 20.588], [7.385, 4.563, 22.357], [2.154, 8.8, 20.538], [9.233, 3.342, 20.301], [4.748, 10.198, 16.655], [6.136, 7.371, 14.342], [4.98, 4.584, 13.304], [0.334, 7.824, 15.908], [3.946, 6.008, 13.75], [0.348, 4.271, 16.216], [5.46, 3.712, 20.54], [5.789, 4.245, 14.825], [3.863, 8.651, 14.483], [4.198, 9.07, 18.093], [3.969, 3.598, 18.496], [9.175, 2.553, 16.43], [0.563, 3.3, 18.422], [9.393, 9.978, 12.232], [5.864, 10.408, 13.852], [3.988, 0.844, 15.259], [9.126, 0.39, 14.569], [7.568, 8.913, 14.652], [9.03, 7.906, 16.145], [9.182, 2.461, 14.377], [5.486, 1.838, 14.314], [10.427, 6.946, 13.048]]}, "run_times": ["melt and quench of 2 cells with the learned potential PET-MAD, 64 runs (167 atoms): 2,162 to 5,588 s each on 4 vCPUs (AMD EPYC, Intel Xeon).", "r²SCAN relaxation in VASP, 128 runs (167 atoms): 905 to 18,581 s each on 16 vCPUs (AMD EPYC, Intel Xeon).", "HSE06 single point in VASP, 4 runs (167 atoms): 1,545 to 2,309 s each on 16 vCPUs (AMD EPYC)."]}